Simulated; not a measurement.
{"formula": "RbSnS4", "space_group": "P2_1/c", "property": "orbital make-up of the electronic states", "method": {"name": "r²SCAN+rVV10, with Löwdin's projections of the states", "program": "our DFT code", "known_error": "In our tests on 61 crystals, our DFT code and VASP agreed within 0.05 eV on a centre and 1 point on a share nine times in ten, but another choice of orbitals often changes a share by 10 to 60% of itself, and typically moves a centre by 0.1 eV, or by 0.3 for an early metal's d and 0.7 for a metal's p."}, "notes": ["Our DFT code projects the states on free atoms' orbitals, made orthogonal by Löwdin's method, and our own script averages over energy, so counts and shares are approximate.", "A shell's centre is the mean energy of the middle 80% of its filled states, over all its element's atoms, and its marks are the means around their 10% and 90% points. Its count includes its share of the bonds, so a formally empty shell has one too.", "Energies are from the valence-band top, and states are counted down to −17 eV. A shell may have gaps between its marks, so its centre is a mean and needn't be a level. Weight in a distant band can pull a mark far out, and the centre too.", "The shares of the highest filled and the lowest empty state are means over any states that are degenerate with them. Those within 0.3 eV can differ, since a flatter band nearby can outweigh that state.", "The rest of the states lies in shells that aren't named, such as most elements' outer s, or in no orbital, as between the atoms. Most metals' empty p shells aren't projected on, so their neighbours' counts and shares take in part of that weight.", "These states are calculated without spin–orbit coupling, which would split Rb 4p and Sn 5p.", "The remaining notes are on the crystal's structure and ground state.", "The gap in r²SCAN+rVV10 is typically 20 to 30% too narrow, by our tests."], "values": {"filled_shells": {"Rb 4p": {"electrons_per_atom": 6.0, "centre_eV": -10.48, "lower_mark_eV": -10.7, "upper_mark_eV": -10.2}, "Sn 5s": {"electrons_per_atom": 1.2, "centre_eV": -8.04, "lower_mark_eV": -13.6, "upper_mark_eV": -5.0}, "Sn 5p": {"electrons_per_atom": 2.0, "centre_eV": null, "lower_mark_eV": null, "upper_mark_eV": -2.1}, "S 3p": {"electrons_per_atom": 4.5, "centre_eV": -2.71, "lower_mark_eV": -6.7, "upper_mark_eV": -0.8}}, "shares_within_0.3_eV_of_the_valence_band_top_percent": {"S 3p": 95, "Sn 5p": 2, "the rest": 3}, "shares_within_0.3_eV_of_the_conduction_band_bottom_percent": {"S 3p": 55, "Sn 5s": 31, "Sn 5p": 1, "the rest": 12}, "shares_of_the_highest_filled_state_percent": {"S 3p": 97, "Sn 5p": 1, "the rest": 2}, "shares_of_the_lowest_empty_state_percent": {"S 3p": 53, "Sn 5s": 31, "Sn 5p": 1, "the rest": 16}}, "structure": {"cell": {"a": 9.762, "b": 10.014, "c": 14.787, "beta": 111.85}, "sites": [["Rb", "4e", 0.122, 0.2256, 0.0922], ["Rb", "4e", 0.353, 0.6319, 0.2044], ["Sn", "4e", 0.3098, 0.0002, 0.4046], ["Sn", "4e", 0.4892, 0.6747, 0.514], ["S", "4e", 0.0055, 0.6415, 0.6948], ["S", "4e", 0.0342, 0.6568, 0.2293], ["S", "4e", 0.048, 0.057, 0.4006], ["S", "4e", 0.2119, 0.567, 0.7216], ["S", "4e", 0.2471, 0.7252, 0.9614], ["S", "4e", 0.3445, 0.2298, 0.3357], ["S", "4e", 0.4133, 0.0364, 0.0812], ["S", "4e", 0.4368, 0.1028, 0.5752]], "relaxed_in": "r²SCAN+rVV10", "starting_structure": "a calculated one from the Materials Project"}, "ground_state": {"method": "r²SCAN+rVV10", "program": "our DFT code", "energy_above_hull_meV_per_atom": 0, "magnetic_order": "none"}, "notes_on_the_results": {"notes": ["Part of Sn 5p lies far down, among the s bands, which pull its lower mark down to −12.8 eV, and can pull its centre too, which comes out at −5.93 eV, so neither is given as a value.", "The highest energy at which Rb 4p holds most of the states is −10.25 eV, and the next band begins 0.20 eV above that."]}, "run_times": {"this_property": ["Our DFT code, r²SCAN+rVV10 single point with density of states (48 atoms, 3×3×3 k-mesh, 144-point k-mesh for the density of states): 4.5 min on 16 vCPUs (AMD EPYC)."]}}